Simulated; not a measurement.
{"formula": "Cs2CeNp2S6", "space_group": "C2/m", "property": "a calculation that gave no result", "of": {"calculation": "a fit to the energies of spin orders", "settings": {"transition": "Néel"}}, "method": {"name": "a fit to the energies of spin orders, for the crystal as relaxed in r²SCAN+rVV10", "program": "The DFT code for the ground state"}, "notes": ["The remaining notes are on the crystal's structure and ground state.", "r²SCAN leaves the 4f electron of trivalent Ce at the Fermi level, which can make an insulator a metal. A partly filled 4f shell has several states in r²SCAN, and a calculation can end in one that is up to 0.1 eV per atom above the lowest.", "A partly filled 5f shell has several states in r²SCAN, and a calculation can end in one that is up to 0.1 eV per atom above the lowest, with another gap and another ranking of the magnetic orders.", "The ground state's moments on neptunium are the spins alone, without the orbital moments that spin–orbit coupling brings. The real moments on neptunium, and their order, may be quite different, or they may vanish.", "r²SCAN puts the filled 5f levels of neptunium too high and the empty ones too low, so the real gap may be much wider than r²SCAN's.", "r²SCAN+rVV10 can choose the wrong magnetic order, or give one to a crystal that really has none."], "caution": "The crystal's structure or ground state is in some doubt; see the notes after the results.", "structure": {"cell": {"a": 7.142, "b": 12.408, "c": 8.459, "beta": 106.03}, "sites": [["Cs", "4g", 0, 0.1648, 0], ["Ce", "2c", 0, 0, 0.5], ["Np", "4h", 0, 0.3341, 0.5], ["S", "4i", 0.2834, 0, 0.3202], ["S", "8j", 0.2288, 0.1724, 0.6791]], "relaxed_in": "r²SCAN+rVV10", "starting_structure": "a calculated one from the Alexandria database"}, "ground_state": {"method": "r²SCAN+rVV10", "program": "dft", "energy_above_hull_meV_per_atom": 6, "magnetic_order": "antiferromagnetic"}, "notes_on_the_results": {"notes": ["The calculation in r²SCAN+rVV10 gave no ordering temperature. The couplings were to be fitted to the energies of collinear orders. 16 runs were made, in cells of up to 22 atoms, of which 5 are left out, for moments that changed their sizes or directions. The k-meshes have 24 to 48 points. The order's distortion, which is averaged out of the structure, is left out of these runs too. It lowers the calculated order, so the model can understate that order's stability and its ordering temperature. That leaves too few to fix the couplings, so there are no values. Spins that turn over or change size with their order don't follow a Heisenberg model.", "The remaining notes are on the crystal's structure and ground state.", "In its magnetic order, a distortion shifts atoms by up to 0.06 Å, which is averaged out in the structure that is given."]}, "run_times": {"this_calculation": ["r²SCAN+rVV10 single point, with its SCF unconverged (22 atoms, 32 k-points, spin-polarised): 38 min on 16 vCPUs (Intel Xeon).", "r²SCAN+rVV10 single point, 16 runs (spin-polarised): from 3.8 min (11 atoms, 48 k-points) to 59 min (22 atoms, 32 k-points) on 16 vCPUs (Intel Xeon), summing to 5.1 h.", "r²SCAN+rVV10 single point, stopped by an error (22 atoms, 24 k-points, spin-polarised): 35 min on 16 vCPUs (Intel Xeon).", "Together these used 101 vCPU-hours."]}}